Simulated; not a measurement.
{"formula": "K2Cr2TiTe6", "space_group": "C2/m", "property": "orbital make-up of the electronic states", "method": {"name": "r²SCAN+rVV10, with Löwdin's projections of the states", "program": "our DFT code", "known_error": "In our tests on 61 crystals, our DFT code and VASP agreed within 0.05 eV on a centre and 1 point on a share nine times in ten, but another choice of orbitals often changes a share by 10 to 60% of itself, and typically moves a centre by 0.1 eV, or by 0.3 for an early metal's d and 0.7 for a metal's p."}, "notes": ["Our DFT code projects the states on free atoms' orbitals, made orthogonal by Löwdin's method, and our own script averages over energy, so counts and shares are approximate.", "A shell's centre is the mean energy of the middle 80% of its filled states, over all its element's atoms, and its marks are the means around their 10% and 90% points. Its count includes its share of the bonds, so a formally empty shell has one too.", "Energies are from the Fermi level, and states are counted down to −17 eV. A shell may have gaps between its marks, so its centre is a mean and needn't be a level. Weight in a distant band can pull a mark far out, and the centre too.", "Densities of states are of both spins, and are converged to about 5%, except beside narrow peaks and in dips. Those at the Fermi level are averaged over about 0.1 eV, so beside a steep edge they take in its tail.", "The empty d shell of K isn't projected on, though those of Ca, Sr and Ba are. So the other atoms' figures take in part of that weight, and can read up to about a fifth higher than they would beside one of those three.", "The rest of the states lies in shells that aren't named, such as most elements' outer s, or in no orbital, as between the atoms. Most metals' empty p shells aren't projected on, so their neighbours' counts and shares take in part of that weight.", "These states are calculated without spin–orbit coupling, which would split Te 5p.", "The remaining notes are on the crystal's structure and ground state.", "r²SCAN+rVV10 can give a metal moments that are too large, or that the real one lacks, and can choose the wrong order."], "caution": "Some of these results are doubtful; see the notes after them.", "structure": {"cell": {"a": 6.908, "b": 11.961, "c": 8.552, "beta": 105.36}, "sites": [["K", "4g", 0, 0.1648, 0], ["Cr", "4h", 0, 0.332, 0.5], ["Ti", "2c", 0, 0, 0.5], ["Te", "4i", 0.2782, 0, 0.3132], ["Te", "8j", 0.2315, 0.1669, 0.687]], "relaxed_in": "r²SCAN+rVV10", "starting_structure": "a calculated one from the Alexandria database"}, "values": {"filled_shells": {"K 3p": {"electrons_per_atom": 6.0, "centre_eV": -15.12, "lower_mark_eV": -15.2, "upper_mark_eV": -15.0}, "Cr 3d": {"electrons_per_atom": 4.8, "centre_eV": -2.58, "lower_mark_eV": -4.4, "upper_mark_eV": -1.6}, "Ti 3d": {"electrons_per_atom": 2.7, "centre_eV": -2.81, "lower_mark_eV": -5.9, "upper_mark_eV": -1.3}, "Te 5s": {"electrons_per_atom": 1.8, "centre_eV": -11.37, "lower_mark_eV": -12.1, "upper_mark_eV": -9.8}, "Te 5p": {"electrons_per_atom": 4.6, "centre_eV": -2.96, "lower_mark_eV": -4.6, "upper_mark_eV": -1.4}}, "states_at_the_fermi_level_per_eV_per_atom": 0.079, "mean_states_per_eV_per_atom_in_ranges_from_the_fermi_level": {"−1.5 to 0 eV": 0.28, "−0.3 to 0 eV": 0.055, "0 to 0.3 eV": 0.83, "0 to 1.5 eV": 0.61}, "shares_at_the_fermi_level_percent": {"Ti 3d": 77, "Te 5p": 10, "Cr 3d": 7, "Te 5s": 1, "the rest": 5}, "states_at_the_fermi_level_per_eV_per_atom_of_its_element": {"Cr 3d": 0.031, "Ti 3d": 0.67, "Te 5s": 0.001, "Te 5p": 0.015}}, "ground_state": {"method": "r²SCAN+rVV10", "program": "our DFT code", "energy_above_hull_meV_per_atom": 17, "magnetic_order": "ferromagnetic", "kind_of_order_is_decided_in_this_method": false}, "notes_on_the_results": {"notes": ["Averaged over about 0.1 eV, the curve that gives the ranges' means has 0.271 at its own Fermi level, so the figures at the Fermi level depend much on how the states are smeared and sampled.", "Within 1.5 eV of the Fermi level the density of states, per eV and atom and averaged over about 0.1 eV, is highest (1.15) at +0.30 eV. It stays above half of that from +0.08 to +0.58 eV. Within 1.5 eV of the Fermi level it is lowest (0.047) at −0.15 eV.", "The remaining notes are on the crystal's structure and ground state.", "The magnetic order is undecided, since the lowest states are too close to rank with confidence.", "The ground state's bands, in r²SCAN+rVV10, touch or overlap only slightly, and that functional can close a real gap."]}, "run_times": {"this_property": ["Our DFT code, r²SCAN+rVV10 single point with density of states (11 atoms, 180 k-points, 968-point k-mesh for the density of states, spin-polarised): 4.0 min on 16 vCPUs (Intel Xeon)."]}}